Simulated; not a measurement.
{"formula": "Rb3ZnMn2F9", "space_group": "P-3m1", "property": "band gap", "method": {"name": "HSE06, without phonons or spin–orbit coupling", "program": "dft"}, "notes": ["Excitations within a partly filled d shell can absorb light far below this gap.", "The remaining notes are on the crystal's structure and ground state.", "r²SCAN+U can choose the wrong magnetic order, or give one to a crystal that really has none."], "values": {"band_gap_eV": 5.23, "gap_type": "direct", "valence_top_at": "Γ", "conduction_bottom_at": "Γ", "least_direct_gap_eV": 5.23, "sizes_of_the_largest_moments_within_atomic_spheres_μB": {"Mn": 4.27}}, "structure": {"cell": {"a": 5.932, "c": 7.269}, "sites": [["Rb", "1a", 0, 0, 0], ["Rb", "2d", "1/3", "2/3", 0.3339], ["Zn", "1b", 0, 0, 0.5], ["Mn", "2d", "1/3", "2/3", 0.8287], ["F", "3e", 0.5, 0, 0], ["F", "6i", 0.1631, 0.8369, 0.662]], "relaxed_in": "r²SCAN+U (U = 1.7 eV on Mn)", "starting_structure": "a calculated one from the Alexandria database"}, "ground_state": {"method": "r²SCAN+U", "program": "dft", "energy_above_hull_meV_per_atom": 0, "band_gap_eV": 4.13, "magnetic_order": "antiferromagnetic"}, "notes_on_the_results": {"notes": ["The valence bands are as high at L, to within 0.01 eV."], "on_the_method": {"known_error": "We have no test on such salts of divalent manganese, and in our tests on ten ionic halides without moments, to which it gave 4 to 6 eV, HSE06 was 1.1 to 2.6 eV narrower than the measured band gap."}}, "run_times": {"this_property": ["HSE06 single point with band energies (15 atoms, 36 k-points, bands at 3 k-points, spin-polarised): 54 s on 16 vCPUs (Intel Xeon)."]}}